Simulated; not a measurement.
{"title": "C in place of P, by its depth in H-covered GaP(001)-2×2", "sort": "surface segregation", "process": "epitaxy on GaP from the vapour, or its doping, pretreatment or contamination", "equation": "C (deep) + P (shallow) → C (shallow) + P (deep)", "surface": "H-covered GaP(001)-2×2: rows of P dimers. One atom of each dimer bears H.", "series": [{"series": "surface segregation, as the crystal changes (dopant: C; its sublattice: anion sites; face: (001)-2×2; cover: H)", "what_changes": "the crystal", "here": "GaP"}, {"series": "surface segregation, as the dopant changes (its sublattice: anion sites; crystal: GaP; face: (001)-2×2; cover: H)", "what_changes": "the dopant", "here": "C"}], "method": {"slab": "The slab has 15 atomic layers, and was built at the bulk's r²SCAN+rVV10 lattice constants. Its lowest two layers are held, as is the underside's ending of H on three dangling bonds in four. The top's reconstruction and cover were chosen, and weren't tested against others. The dopant was relaxed from the lattice's sites. No other form, such as an interstitial, was searched for. For this record DFT relaxed all but the 28 held atoms of the slab's 136 (Ga₅₆P₆₃CH₁₆), in a periodic cell of 10.87 by 10.87 Å at 90° (1.18 nm²) that is 32.5 Å high.", "dft": "Plane-wave PAW DFT in our DFT code, with a cutoff of 510 eV (around which the plane waves fade out), a 2×2 mesh of k-points shifted from Γ by 0.5 and 0.5 of a step, Gaussian smearing of 0.02 eV and a dipole correction. Structures were converged on r²SCAN+rVV10's own forces, to 0.03 eV/Å unless a doubt says otherwise, by our optimiser, in which a learned potential only chooses the next point. Each energy is then a single point with a search for lower electronic states, magnetic ones included. The values in HSE06-D3(BJ), rev-vdW-DF2 and RPBE are such single points on r²SCAN+rVV10's structures, and not those methods' own minima or saddles. RPBE has no dispersion term, so can put a state that dispersion binds, as it does a large adsorbed molecule, far too high.", "search": "Each slab was relaxed by DFT from the built lattice, with no search for rebuilt forms, so a lower form may exist.", "warnings": "The optimiser's points go through the program's interface for dynamics, which can warn of a trajectory's energy whenever the search jumps to an unrelated structure. A real change of electronic state at a given structure shows against its single point, and is then listed as a doubt."}, "known_errors": ["This sort of step missed our check against measurements. Against 6 measured segregation enthalpies on Si(001) and Ge(001), r²SCAN+rVV10 was off by 0.29 eV on average (53% of their mean size), and too low in 4. On the same structures the error was 0.30 eV (53%) in HSE06-D3(BJ), 0.26 eV (47%) in rev-vdW-DF2, 0.28 eV (51%) in RPBE. Of 9 differences over 0.3 eV between those cases, r²SCAN+rVV10 had the right sign in 8, and was off by 0.39 eV (72%) on average. The references are all one laboratory's, from growth that may not have reached equilibrium, and no compound was checked.", "On our structures, mostly of non-metals, VASP's single points repeated 133 of r²SCAN+rVV10's barriers to 0.008 eV on average (1% of their mean size), and 159 reaction energies to 0.012 eV (1%). A finer k-mesh moved such values by under 0.01 eV on average (under 1%), and by 0.17 eV at most.", "Segregation energies can depend more on the k-mesh than that average, where the dopant gives a carrier. A dopant can also give its carrier to the surface's own states, and its energy then needn't have levelled off by the deep reference's layer.", "Energies are electronic ones, extrapolated to no smearing, with no zero-point, thermal or entropy terms and no spin–orbit coupling. They hold for this slab and coverage, and the slab's size wasn't varied for this case."], "values": [{"quantity": "segregation energy to the top atomic layer (a covered site)", "definition": "The neutral slab's energy with the C atom there, less that with it in the ninth atomic layer, so it's negative where the shallower site is favoured. There is one C atom to 118 Å² of the face, so neither state is the dilute bulk's. Where a layer has several such sites, the lowest counts. In a covered site the C atom starts bonded to that site's H.", "eV": {"r²SCAN+rVV10": -0.61, "HSE06-D3(BJ)": -0.94, "rev-vdW-DF2": -0.36, "RPBE": -0.43}, "agreement": "The slab's 3 methods with dispersion agree on the sign, and span 0.58 eV, or 95% of r²SCAN+rVV10's value. RPBE, without dispersion, has the same sign as r²SCAN+rVV10."}, {"quantity": "segregation energy to the top atomic layer (a threefold site next to one anion)", "definition": "As for the value before, at this site.", "eV": {"r²SCAN+rVV10": -0.1, "HSE06-D3(BJ)": -0.43, "rev-vdW-DF2": 0.24, "RPBE": 0.15}, "agreement": "The slab's 3 methods with dispersion disagree on the sign, and span 0.67 eV. RPBE, without dispersion, has the opposite sign to r²SCAN+rVV10."}, {"quantity": "segregation energy to the third atomic layer", "definition": "As for the value before, at this site.", "eV": {"r²SCAN+rVV10": -0.34, "HSE06-D3(BJ)": -0.4, "rev-vdW-DF2": -0.31, "RPBE": -0.36}, "agreement": "The slab's 3 methods with dispersion agree on the sign, and span 0.09 eV, or 26% of r²SCAN+rVV10's value. RPBE, without dispersion, has the same sign as r²SCAN+rVV10."}, {"quantity": "segregation energy to the fifth atomic layer", "definition": "As for the value before, at this site.", "eV": {"r²SCAN+rVV10": -0.01, "HSE06-D3(BJ)": -0.03, "rev-vdW-DF2": -0.04, "RPBE": -0.06}, "agreement": "The slab's 3 methods with dispersion agree on the sign, and span 0.03 eV."}, {"quantity": "segregation energy to the seventh atomic layer", "definition": "As for the value before, at this site.", "eV": {"r²SCAN+rVV10": -0.09, "HSE06-D3(BJ)": -0.09, "rev-vdW-DF2": -0.08, "RPBE": -0.08}, "agreement": "The slab's 3 methods with dispersion agree on the sign, and span 0.01 eV. RPBE, without dispersion, has the same sign as r²SCAN+rVV10."}], "notes": ["In HSE06-D3(BJ) the total moment of 4 of the states doesn't fit the number of electrons, since levels are partly filled over the k-points. A state with a gap may lie lower in that method."], "states": {"about": "All of these are r²SCAN+rVV10's, unless a key names another method. An atom's number is its place in the cell, and a bonded neighbour is any atom within about 1.3 times the sum of the covalent radii, which at a saddle can be a mere contact. Bader's charges are left out where their basins were doubtful, and on a slab with covalent bonds between like atoms, where their signs can mislead. Löwdin's are on another scale, and are too positive by the electrons that their orbitals miss, as their mean shows. Atoms' moments are Hirshfeld's. A slab's gap and edges are those of the whole thin slab at its k-points, surface states and underside included, so they aren't the material's own. Those points omit Γ, so they can overstate even the slab's gap, and serve only to compare states. The dipole is the whole cell's, and is positive where its positive end is on top.", "each": [{"state": "C in the top atomic layer (a covered site)", "formula": "Ga₅₆P₆₃CH₁₆", "forms_relaxed_by_dft": 1, "bonded_neighbours_Å": {"C4": "H135 1.10, P5 1.85, Ga12 2.07, Ga14 2.07"}, "loewdin_charges_e": {"C4": -0.74, "mean of all atoms": 0.03}, "moments_muB": {"cell": 1.0, "P5": 0.6}, "gap_eV": {"r²SCAN+rVV10": 0.47, "HSE06-D3(BJ)": 0.93}, "band_edges_from_the_vacuum_eV": {"r²SCAN+rVV10": {"highest_filled": -5.04, "lowest_empty": -4.57}, "HSE06-D3(BJ)": {"highest_filled": -5.3, "lowest_empty": -4.36}}, "dipole_e_Å": -0.17, "positions_Å": "C4 6.22 4.74 25.51; P5 4.91 6.04 25.59; Ga12 5.40 3.05 24.65; Ga14 7.91 5.56 24.65; H135 6.47 4.49 26.55"}, {"state": "C in the top atomic layer (a threefold site next to one anion)", "formula": "Ga₅₆P₆₃CH₁₆", "forms_relaxed_by_dft": 1, "bonded_neighbours_Å": {"C5": "P4 1.83, Ga16 2.00, Ga13 2.00"}, "loewdin_charges_e": {"C5": -0.58, "mean of all atoms": 0.03}, "moments_muB": {"cell": 1.0, "C5": 0.64}, "gap_eV": {"r²SCAN+rVV10": 1.08, "HSE06-D3(BJ)": 1.59}, "band_edges_from_the_vacuum_eV": {"r²SCAN+rVV10": {"highest_filled": -4.97, "lowest_empty": -3.89}, "HSE06-D3(BJ)": {"highest_filled": -5.24, "lowest_empty": -3.65}}, "dipole_e_Å": -0.13, "positions_Å": "P4 6.04 4.91 25.60; C5 4.76 6.19 25.31; Ga13 3.05 5.45 24.59; Ga16 5.51 7.90 24.59"}, {"state": "C in the third atomic layer", "formula": "Ga₅₆P₆₃CH₁₆", "forms_relaxed_by_dft": 2, "bonded_neighbours_Å": {"C19": "Ga30 1.99, Ga27 1.99, Ga12 2.00, Ga13 2.00"}, "loewdin_charges_e": {"C19": -0.8, "mean of all atoms": 0.03}, "gap_eV": {"r²SCAN+rVV10": 0.0, "HSE06-D3(BJ)": 0.0}, "dipole_e_Å": -0.25, "positions_Å": "Ga12 5.12 2.97 24.27; Ga13 3.11 5.27 24.27; C19 4.12 4.12 22.98; Ga27 2.94 2.97 21.87; Ga30 5.29 5.27 21.87"}, {"state": "C in the fifth atomic layer", "formula": "Ga₅₆P₆₃CH₁₆", "forms_relaxed_by_dft": 2, "bonded_neighbours_Å": {"C36": "Ga30 2.00, Ga44 2.02, Ga46 2.03, Ga28 2.03"}, "loewdin_charges_e": {"C36": -0.76, "mean of all atoms": 0.03}, "gap_eV": {"r²SCAN+rVV10": 0.0, "HSE06-D3(BJ)": 0.0}, "dipole_e_Å": -0.29, "positions_Å": "Ga28 7.99 2.96 21.74; Ga30 5.66 5.28 21.51; C36 6.87 4.07 20.47; Ga44 5.70 2.90 19.31; Ga46 8.05 5.25 19.31"}, {"state": "C in the seventh atomic layer", "formula": "Ga₅₆P₆₃CH₁₆", "forms_relaxed_by_dft": 2, "bonded_neighbours_Å": {"C50": "Ga44 2.01, Ga42 2.01, Ga60 2.02, Ga58 2.02"}, "loewdin_charges_e": {"C50": -0.76, "mean of all atoms": 0.03}, "gap_eV": {"r²SCAN+rVV10": 0.0, "HSE06-D3(BJ)": 0.0}, "dipole_e_Å": -0.31, "positions_Å": "Ga42 7.98 0.25 18.91; Ga44 5.68 2.54 18.91; C50 6.83 1.39 17.72; Ga58 5.66 0.22 16.56; Ga60 8.00 2.56 16.56"}, {"state": "C in the ninth atomic layer", "formula": "Ga₅₆P₆₃CH₁₆", "forms_relaxed_by_dft": 2, "bonded_neighbours_Å": {"C68": "Ga60 2.02, Ga78 2.02, Ga62 2.03, Ga76 2.03"}, "loewdin_charges_e": {"C68": -0.76, "mean of all atoms": 0.03}, "gap_eV": {"r²SCAN+rVV10": 0.0, "HSE06-D3(BJ)": 0.0}, "dipole_e_Å": -0.31, "positions_Å": "Ga60 8.00 2.94 16.17; Ga62 5.65 5.27 16.22; C68 6.82 4.12 15.04; Ga76 5.65 2.94 13.87; Ga78 7.98 5.29 13.87"}]}, "run_times": ["r²SCAN+rVV10 relaxation in our DFT code, with the learned potential PET-MAD choosing the steps, 10 runs (136 atoms): 535 to 2,454 s each on 16 vCPUs (AMD EPYC, Intel Xeon).", "r²SCAN+rVV10 single point in our DFT code, with a search for lower electronic states, 10 runs (136 atoms): 236 to 609 s each on 16 vCPUs (AMD EPYC, Intel Xeon).", "rev-vdW-DF2 single point in our DFT code, with a search for lower electronic states, 6 runs (136 atoms): 173 to 518 s each on 16 vCPUs (AMD EPYC, Intel Xeon, Intel Xeon 6975P-C).", "RPBE single point in our DFT code, with a search for lower electronic states, 6 runs (136 atoms): 223 to 534 s each on 16 vCPUs (AMD EPYC, Intel Xeon).", "HSE06-D3(BJ) single point in our DFT code, with a search for lower electronic states, 6 runs (136 atoms): 27 to 46 s each on one H100."]}